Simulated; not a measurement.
{"formula": "Zn2CoBr6", "space_group": "Ibam", "property": "band gap", "method": {"name": "HSE06, without phonons or spin–orbit coupling", "program": "dft", "known_error": "In our tests on 44 magnetic insulators of 3d metals, HSE06 missed the measured gap, mostly an edge of absorption, by 0.7 eV on average, and was usually too wide."}, "notes": ["HSE06's band edges were sought on its k-mesh, at points where the ground state's bands lie at or near their edges, and where its own levels pointed to a narrower gap. So a place that symmetry doesn't fix is usually taken from those bands, and is only rough.", "Excitations within a partly filled d shell can absorb light far below this gap.", "Coordinates of k are in the reciprocal axes of the conventional cell.", "The remaining notes are on the crystal's structure and ground state.", "r²SCAN+U+rVV10 can choose the wrong magnetic order, or give one to a crystal that really has none."], "caution": "The crystal's structure or ground state is in some doubt; see the notes after the results.", "structure": {"cell": {"a": 6.414, "b": 13.457, "c": 12.584}, "sites": [["Zn", "8j", 0.1017, 0.176, 0], ["Co", "4a", 0, 0, 0.25], ["Br", "8j", 0.2299, 0.346, 0], ["Br", "16k", 0.2487, 0.3973, 0.3427]], "relaxed_in": "r²SCAN+U+rVV10 (U = 2.3 eV on Co)", "starting_structure": "a calculated one from the Alexandria database"}, "values": {"band_gap_eV": 4.24, "gap_type": "direct", "valence_top_at": "near k = (0.5, 0.47, 0.5)", "conduction_bottom_at": "near k = (0.5, 0.47, 0.5)", "least_direct_gap_eV": 4.24, "sizes_of_the_largest_moments_within_atomic_spheres_μB": {"Co": 2.62}}, "ground_state": {"method": "r²SCAN+U+rVV10", "program": "dft", "energy_above_hull_meV_per_atom": 38, "band_gap_eV": 3.27, "magnetic_order": "antiferromagnetic"}, "notes_on_the_results": {"notes": ["The conduction bands are as low at the zone-boundary point k = (0.5, 0.5, 0), to within 0.01 eV.", "The remaining notes are on the crystal's structure and ground state.", "The crystal's relaxation moved far from the starting structure.", "The crystal's relaxation began in space group C2/c with 18 atoms in the primitive cell, and ended within 0.03 Å of the higher symmetry of space group Ibam."]}, "run_times": {"this_property": ["HSE06 single point with band energies (18 atoms, 12 k-points, bands at 6 k-points, spin-polarised): 94 s on 16 vCPUs (Intel Xeon)."]}}